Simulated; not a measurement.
{"formula": "MgPt9Al2", "space_group": "P4/mmm", "property": "orbital make-up of the electronic states", "method": {"name": "r²SCAN, with Löwdin's projections of the states", "program": "our DFT code", "known_error": "In our tests on 61 crystals, our DFT code and VASP agreed within 0.05 eV on a centre and 1 point on a share nine times in ten, but another choice of orbitals often changes a share by 10 to 60% of itself, and typically moves a centre by 0.1 eV, or by 0.3 for an early metal's d and 0.7 for a metal's p."}, "notes": ["Our DFT code projects the states on free atoms' orbitals, made orthogonal by Löwdin's method, and our own script averages over energy, so counts and shares are approximate.", "A shell's centre is the mean energy of the middle 80% of its filled states, over all its element's atoms, and its marks are the means around their 10% and 90% points. Its count includes its share of the bonds, so a formally empty shell has one too.", "Energies are from the Fermi level, and states are counted down to −12 eV, or −17 for Al 3p. A shell may have gaps between its marks, so its centre is a mean and needn't be a level. Weight in a distant band can pull a mark far out, and the centre too.", "Densities of states are of both spins, and are converged to about 5%, except beside narrow peaks and in dips. Those at the Fermi level are averaged over about 0.1 eV, so beside a steep edge they take in its tail.", "The rest of the states lies in shells that aren't named, such as most elements' outer s, or in no orbital, as between the atoms. Most metals' empty p shells aren't projected on, so their neighbours' counts and shares take in part of that weight.", "These states are calculated without spin–orbit coupling, which would split Pt 5d."], "structure": {"cell": {"a": 3.905, "c": 11.694}, "sites": [["Mg", "1a", 0, 0, 0], ["Pt", "1c", 0.5, 0.5, 0], ["Pt", "2e", 0, 0.5, 0.5], ["Pt", "2h", 0.5, 0.5, 0.3354], ["Pt", "4i", 0, 0.5, 0.1708], ["Al", "2g", 0, 0, 0.3329]], "relaxed_in": "r²SCAN", "starting_structure": "a calculated one from the Alexandria database"}, "values": {"filled_shells": {"Pt 5d": {"electrons_per_atom": 9.0, "centre_eV": -3.51, "lower_mark_eV": -6.1, "upper_mark_eV": -1.1}, "Al 3p": {"electrons_per_atom": 2.1, "centre_eV": -5.05, "lower_mark_eV": -8.0, "upper_mark_eV": -1.6}}, "states_at_the_fermi_level_per_eV_per_atom": 0.73, "mean_states_per_eV_per_atom_in_ranges_from_the_fermi_level": {"−1.5 to 0 eV": 0.78, "−0.3 to 0 eV": 0.67, "0 to 0.3 eV": 0.65, "0 to 1.5 eV": 0.27}, "shares_at_the_fermi_level_percent": {"Pt 5d": 84, "Al 3p": 2, "the rest": 14}, "states_at_the_fermi_level_per_eV_per_atom_of_its_element": {"Pt 5d": 0.82, "Al 3p": 0.1}}, "ground_state": {"method": "r²SCAN", "program": "our DFT code", "energy_above_hull_meV_per_atom": 12, "magnetic_order": "none"}, "notes_on_the_results": {"notes": ["Within 1.5 eV of the Fermi level the density of states, per eV and atom and averaged over about 0.1 eV, is highest (1.29) at the lower end of that range. Within 1.5 eV of the Fermi level it is lowest (0.061) at +0.95 eV."]}, "run_times": {"this_property": ["Our DFT code, r²SCAN single point with density of states (12 atoms, 243 k-points, 1,734-point k-mesh for the density of states): 19 s on 16 vCPUs (AMD EPYC)."]}}